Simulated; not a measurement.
{"formula": "Ba2FeSbO6", "space_group": "Fm-3m", "property": "band gap and magnetic moments under pressure", "method": {"name": "r²SCAN+U (U = 2.5 eV on Fe), from cells of slightly less and more volume with the shape and atoms relaxed, at 0 K", "program": "dft", "known_error": "In our tests of r²SCAN on nine mostly stiff crystals without moments, the gap's dE/d ln V was on average 1.0 eV from the measured one and its dE/dP 7 meV per GPa, though a soft crystal's error per GPa can be many times that, and those tests say nothing of a magnet's slopes."}, "notes": ["The slopes leave out spin–orbit coupling, which can change them.", "The remaining notes are on the crystal's structure and ground state.", "In our tests on oxides, the gap in r²SCAN with a U missed measured ones by 0.5 eV on average, and was about as often too wide as too narrow.", "r²SCAN+U can choose the wrong magnetic order, or give one to a crystal that really has none."], "caution": "Some of these results are doubtful; see the notes after them.", "values": {"gap_slope_with_pressure_meV_per_GPa": null, "gap_slope_with_log_volume_eV": null, "least_direct_gap_slope_with_log_volume_eV": null, "log_moment_slope_with_log_volume": 0.0, "hydrostatic_bulk_modulus_GPa": 157}, "structure": {"cell": {"a": 8.111}, "sites": [["Ba", "8c", 0.25, 0.25, 0.25], ["Fe", "4a", 0, 0, 0], ["Sb", "4b", 0.5, 0.5, 0.5], ["O", "24e", 0.253, 0, 0]], "relaxed_in": "r²SCAN+U (U = 2.5 eV on Fe)", "starting_structure": "a calculated one from the Alexandria database"}, "ground_state": {"method": "r²SCAN+U", "program": "dft", "energy_above_hull_meV_per_atom": 0, "band_gap_eV": 2.36, "band_gap_with_spin_orbit_eV": 2.35, "magnetic_order": "antiferromagnetic"}, "notes_on_the_results": {"notes": ["With 2% less and more volume (steps of 0.02 in ln V), and the shape and atoms relaxed, in the same magnetic order, the pressure changes by +3.29 and −3.00 GPa, which is a bulk modulus of 157 GPa.", "The r²SCAN+U gap changes by +47 meV when squeezed and by −135 meV when stretched. Those make no single slope. The squeezed side alone gives a dE/d ln V of −2.37 eV and the stretched side −6.76, and neither counts as a result.", "The least direct gap changes by +2 meV when squeezed and by −91 meV when stretched. Those make no single slope. The squeezed side alone gives a dE/d ln V of −0.09 eV and the stretched side −4.53, and neither counts as a result.", "The integral of the spin density's size, which is 0.49 μB per atom, changes by −0.01% when squeezed and by +0.01% when stretched, so d ln m/d ln V is 0.00."]}, "run_times": {"this_property": ["r²SCAN+U relaxation in a fixed cell, 5 runs (20 atoms, 150 k-points, spin-polarised): from 16 s (2 steps) to 23 s (4 steps) on 16 vCPUs (AMD EPYC), summing to 92 s.", "r²SCAN+U single point with band energies, 3 runs (20 atoms, 150 k-points, spin-polarised): from 13 s (bands at 16 k-points) to 15 s (bands at 15 k-points) on 16 vCPUs (AMD EPYC), summing to 43 s.", "Together these used 36 vCPU-minutes."]}}